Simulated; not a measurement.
{"formula": "LiCaBi", "space_group": "P-62m", "property": "band gap", "method": {"name": "HSE06, without phonons or spin–orbit coupling, but for the values that name the coupling", "program": "dft", "known_error": "In our tests on 56 compounds of Tl, Pb or Bi, HSE06 without spin–orbit coupling missed the measured gap by 0.5 eV on average, and was usually too wide."}, "notes": ["The change that spin–orbit coupling makes to the gap is from HSE06 made self-consistent with it.", "The gap with the coupling is the one to compare with measurement.", "In our tests on 16 gaps under 4 eV, HSE06 with the coupling was 0.2 eV narrower than measured on average, and it can be 1 eV narrower in an ionic crystal.", "The remaining notes are on the crystal's structure and ground state.", "The ground state's two gaps alone don't show whether spin–orbit coupling has inverted the bands."], "caution": "Some of these results are doubtful; see the notes after them.", "structure": {"cell": {"a": 7.661, "c": 4.626}, "sites": [["Li", "3f", 0.2365, 0, 0], ["Ca", "3g", 0.5748, 0, 0.5], ["Bi", "1b", 0, 0, 0.5], ["Bi", "2c", "1/3", "2/3", 0]], "relaxed_in": "r²SCAN+rVV10", "starting_structure": "a calculated one from the Open Quantum Materials Database"}, "values": {"band_gap_eV": 1.19, "gap_type": "direct", "valence_top_at": "Γ", "conduction_bottom_at": "Γ", "least_direct_gap_eV": 1.19, "band_gap_with_spin_orbit_eV": 0.61, "least_direct_gap_with_spin_orbit_eV": 0.61}, "ground_state": {"method": "r²SCAN+rVV10", "program": "dft", "energy_above_hull_meV_per_atom": 6, "band_gap_eV": 1.08, "band_gap_with_spin_orbit_eV": 0.56, "magnetic_order": "none"}, "notes_on_the_results": {"notes": ["In so narrow a gap the coupling may have inverted the bands, which this calculation doesn't check.", "The remaining notes are on the crystal's structure and ground state.", "The crystal lies 6 meV per atom above another structure of this formula, one from the Materials Project in space group Pnma."]}, "run_times": {"this_property": ["HSE06 single point with band energies, 2 runs (9 atoms): 41 s (96 k-points, bands at 1 k-point) and 41 s (80 k-points, bands at 2 k-points) on 16 vCPUs (Intel Xeon).", "HSE06+SOC single point (9 atoms, 80 k-points): 2.7 min on 16 vCPUs (Intel Xeon).", "Together these used 66 vCPU-minutes."]}}